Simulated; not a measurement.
{"material": "amorphous ZrO₂", "defect": "interstitial Ti", "method": "These results are calculated by density functional theory, in the hybrid HSE06 unless a key names another functional. The film is modelled by 6 periodic cells, with no surface, which were chosen from 12 for a low energy and a wide gap. First the learned potential PET-MAD-S 1.6 quenched them from the melt at about 70 K/ps, with springs to keep hot anions from pairing. r²SCAN then aged each by keeping whichever of over 100 local disturbances lowered it, and r²SCAN+rVV10 relaxed it to zero stress. Plain r²SCAN then relaxed its atoms once more. Each site is a random hollow of a cell. The film only relaxes about the defect, and isn't melted or annealed with it, so an impurity that was there during growth may be bonded otherwise. The search can move the defect by a bond or more, and to another place at each charge. Our plane-wave PAW DFT code relaxed each charge at fixed volume and spin, first in r²SCAN (500 eV) from distorted starts and from the neighbouring charges' structures, and then in HSE06 (450 eV) from the best of those, at Γ. Spin–orbit coupling and zero-point motion are left out. Charged cells have Kumagai and Oba's correction, and vertical levels that of Gake et al., both in our own code, with the film's dielectric constants from perturbation theory in r²SCAN, at Γ in one to three of its cells.", "known_error": "In our tests, mostly on vacancies, H and main-group guests in oxides and nitrides, a site's thermodynamic level in HSE06 moved by 0.05 eV in VASP at the same structures (root mean square), by 0.2 in a cell four times as large, and by 0.2 with 60% more starts, which moved a mean of six sites by 0.1. Most hardly moved, and a few by 1 eV or more. Those starts moved HSE06's vertical levels by 0.4 eV, and formation energies in both HSE06 and r²SCAN by 0.2, apart from two sites in Si₃N₄. Where we compared them, HSE06's gaps of such cells lay from about 1.5 eV under measured ones (SiO₂ and AlN) to about 1 over (Nb₂O₅), so whether a level near an edge is in a real film's gap isn't settled.", "check_against_measurements": "In HSE06, eleven vertical levels in amorphous oxides were 0.9 eV from measured absorption, photoemission and detrapping energies (root mean square), which misses our bar of 0.6, though an absorption also has the attraction that these leave out. The error in a change was 1.2 eV, against 2.1 for predicting none. HSE06's thermodynamic levels in two silicate glasses failed against redox potentials in melts: under 80% of pairs were in order, and changes were worse than predicting none. A melt compensates each charge and these cells don't, and the errors follow the defect's charge, by about 1 eV for each unit.", "definitions": "A level is the Fermi level at which two relaxed charges are equal in energy, whatever barrier lies between them. A vertical level keeps the atoms of its first charge, and has no attraction between electron and hole. Each method's edges are its own highest filled and lowest empty levels of the same cell with nothing added. They can be tail states, and they and the film's own traps can lie on the miscoordinated atoms that a fast quench leaves. U is the level at which a charge gains an electron less that at which it loses one. It is given only at sites where every carrier is on or beside the defect, and the spin on the Ti changes in both steps with no bond between anions made or broken, so its mean needn't be the difference of the mean levels. A carrier counts as spread if under about half of it lies in a sphere of 15 atoms' volume. So small a cell can't hold a shallow, hydrogen-like state. A state with no unpaired electron is spin-restricted. Each method has its own state of each charge, which is the lowest that it found, except that one with a spread carrier has to be 0.7 eV lower to count, and one with a carrier trapped elsewhere 0.5 eV. Charges that weren't tried can be lower, as the film itself can trap further carriers. A bond is any contact within 0.45 Å of the covalent radii's sum that no third atom bridges at over 80°. Formation energies have the Fermi level at the method's own valence edge, and exchange atoms with ω-Ti. They leave out what the glass itself gained, where undoing the defect shows a gain. If the Ti held all the change, its formal valence would be the charge.", "charges_tried": ["+4", "+3", "+2", "+1", "0"], "sites": 6, "levels": [{"charges": "+4/+3", "above_valence_edge_in_hse06_ev": {"mean": 2.77, "standard_deviation": 0.21, "sites": 6}, "below_conduction_edge_in_hse06_ev": {"mean": 2.44, "standard_deviation": 0.18, "sites": 6}, "above_valence_edge_by_site_in_hse06_ev": [2.72, 3.16, 2.63, 2.71, 2.6, 2.79], "above_valence_edge_in_r2scan_ev": {"mean": 2.28, "standard_deviation": 0.26, "sites": 6}}, {"charges": "+3/+2", "above_valence_edge_in_hse06_ev": {"mean": 3.82, "standard_deviation": 0.28, "sites": 6}, "below_conduction_edge_in_hse06_ev": {"mean": 1.39, "standard_deviation": 0.19, "sites": 6}, "above_valence_edge_by_site_in_hse06_ev": [3.64, 4.23, 3.76, 3.42, 4.01, 3.85], "above_valence_edge_in_r2scan_ev": {"mean": 2.98, "standard_deviation": 0.31, "sites": 6}}, {"charges": "+2/+1", "above_valence_edge_in_hse06_ev": {"mean": 4.32, "standard_deviation": 0.2, "sites": 6}, "below_conduction_edge_in_hse06_ev": {"mean": 0.89, "standard_deviation": 0.12, "sites": 6}, "above_valence_edge_by_site_in_hse06_ev": [4.34, 4.35, 4.23, 3.98, 4.54, 4.5], "above_valence_edge_where_all_carriers_are_on_or_beside_the_defect_in_hse06_ev": {"mean": 4.32, "standard_deviation": 0.22, "sites": 5}, "above_valence_edge_in_r2scan_ev": {"mean": 3.45, "standard_deviation": 0.15, "sites": 6}, "notes_on_hse06": ["At 1 of the 6 sites a carrier lies mainly on the film's atoms beyond the defect's first neighbours at charge +1, in a trap that the film has anyway or that the defect made."]}, {"charges": "+1/0", "above_valence_edge_in_hse06_ev": {"mean": 4.52, "standard_deviation": 0.24, "sites": 6}, "below_conduction_edge_in_hse06_ev": {"mean": 0.69, "standard_deviation": 0.12, "sites": 6}, "above_valence_edge_by_site_in_hse06_ev": [4.65, 4.79, 4.41, 4.12, 4.67, 4.47], "above_valence_edge_where_all_carriers_are_on_or_beside_the_defect_in_hse06_ev": {"mean": 4.58, "standard_deviation": 0.15, "sites": 3}, "above_valence_edge_in_r2scan_ev": {"mean": 3.65, "standard_deviation": 0.22, "sites": 6}, "notes_on_hse06": ["At 2 of the 6 sites a carrier lies mainly on the film's atoms beyond the defect's first neighbours at charge 0, in a trap that the film has anyway or that the defect made.", "At 1 of the 6 sites a carrier lies mainly on the film's atoms beyond the defect's first neighbours at charge +1 and 0, in a trap that the film has anyway or that the defect made."]}, {"charges": "+2/0", "above_valence_edge_in_hse06_ev": {"mean": 4.42, "standard_deviation": 0.21, "sites": 6}, "below_conduction_edge_in_hse06_ev": {"mean": 0.79, "standard_deviation": 0.09, "sites": 6}, "above_valence_edge_by_site_in_hse06_ev": [4.49, 4.57, 4.32, 4.05, 4.61, 4.49], "above_valence_edge_where_all_carriers_are_on_or_beside_the_defect_in_hse06_ev": {"mean": 4.47, "standard_deviation": 0.14, "sites": 3}, "above_valence_edge_in_r2scan_ev": {"mean": 3.55, "standard_deviation": 0.18, "sites": 6}, "notes_on_hse06": ["At 3 of the 6 sites a carrier lies mainly on the film's atoms beyond the defect's first neighbours at charge 0, in a trap that the film has anyway or that the defect made."]}], "vertical_levels": [{"from_charge": "+4", "to_charge": "+3", "above_valence_edge_in_hse06_ev": {"mean": 3.89, "standard_deviation": 0.23, "sites": 6}, "below_conduction_edge_in_hse06_ev": {"mean": 1.32, "standard_deviation": 0.21, "sites": 6}, "above_valence_edge_by_site_in_hse06_ev": [3.82, 4.3, 3.67, 3.87, 3.7, 3.97]}, {"from_charge": "+3", "to_charge": "+4", "above_valence_edge_in_hse06_ev": {"mean": 1.58, "standard_deviation": 0.19, "sites": 6}, "below_conduction_edge_in_hse06_ev": {"mean": 3.62, "standard_deviation": 0.16, "sites": 6}, "above_valence_edge_by_site_in_hse06_ev": [1.59, 1.95, 1.38, 1.51, 1.49, 1.58]}, {"from_charge": "+3", "to_charge": "+2", "above_valence_edge_in_hse06_ev": {"mean": 4.59, "standard_deviation": 0.13, "sites": 3}, "below_conduction_edge_in_hse06_ev": {"mean": 0.63, "standard_deviation": 0.12, "sites": 3}, "above_valence_edge_by_site_in_hse06_ev": [4.54, null, 4.49, null, null, 4.74], "notes_on_hse06": ["At 3 of the 6 sites there is no value, as a carrier lay away from the defect, the orbital nearest the gap wasn't the defect's, the changed state wasn't found on it, or a calculation failed. The mean leaves such sites out."]}, {"from_charge": "+2", "to_charge": "+3", "above_valence_edge_in_hse06_ev": {"mean": 2.73, "standard_deviation": 0.3, "sites": 6}, "below_conduction_edge_in_hse06_ev": {"mean": 2.48, "standard_deviation": 0.24, "sites": 6}, "above_valence_edge_by_site_in_hse06_ev": [2.64, 3.16, 2.29, 2.6, 2.88, 2.82]}, {"from_charge": "+1", "to_charge": "+2", "above_valence_edge_in_hse06_ev": {"mean": 3.46, "standard_deviation": 0.33, "sites": 4}, "below_conduction_edge_in_hse06_ev": {"mean": 1.77, "standard_deviation": 0.29, "sites": 4}, "above_valence_edge_by_site_in_hse06_ev": [3.37, null, 3.04, null, 3.69, 3.75], "notes_on_hse06": ["At 2 of the 6 sites there is no value, as a carrier lay away from the defect, the orbital nearest the gap wasn't the defect's, the changed state wasn't found on it, or a calculation failed. The mean leaves such sites out."]}, {"from_charge": "0", "to_charge": "+1", "above_valence_edge_in_hse06_ev": {"mean": 3.79, "standard_deviation": 0.16, "sites": 2}, "below_conduction_edge_in_hse06_ev": {"mean": 1.43, "standard_deviation": 0.06, "sites": 2}, "above_valence_edge_by_site_in_hse06_ev": [3.89, null, 3.68, null, null, null], "notes_on_hse06": ["At 4 of the 6 sites there is no value, as a carrier lay away from the defect, the orbital nearest the gap wasn't the defect's, the changed state wasn't found on it, or a calculation failed. The mean leaves such sites out."]}], "u_by_charge_in_hse06_ev": {"+3": {"mean": 1.05, "standard_deviation": 0.23, "sites": 6}, "+2": {"mean": 0.58, "standard_deviation": 0.09, "sites": 5}, "+1": {"mean": 0.21, "standard_deviation": 0.09, "sites": 3}}, "states_in_hse06": [{"charge": "+4", "sites_where_it_is_the_lowest_of_the_charges_tried_somewhere_in_the_gap": 6, "sites_by_unpaired_electrons": {"0": 6}, "bonds_of_the_added_Ti": {"O": {"mean_number": 6.0, "mean_length_angstrom": 1.99}}, "formation_energy_in_r2scan_ev": {"mean": -11.07, "standard_deviation": 1.27, "sites": 6}}, {"charge": "+3", "sites_by_where_its_carriers_lie": {"on or beside the defect": 6}, "sites_where_it_is_the_lowest_of_the_charges_tried_somewhere_in_the_gap": 6, "sites_by_unpaired_electrons": {"1": 6}, "sites_by_element_with_most_spin": {"Ti": 6}, "spin_on_the_added_Ti_where_the_state_has_unpaired_electrons": {"mean": 0.81, "standard_deviation": 0.06, "sites": 6}, "bonds_of_the_added_Ti": {"O": {"mean_number": 6.0, "mean_length_angstrom": 2.08}}, "formation_energy_in_r2scan_ev": {"mean": -8.79, "standard_deviation": 1.11, "sites": 6}}, {"charge": "+2", "sites_by_where_its_carriers_lie": {"on or beside the defect": 6}, "sites_where_it_is_the_lowest_of_the_charges_tried_somewhere_in_the_gap": 6, "sites_by_unpaired_electrons": {"2": 5, "0": 1}, "sites_by_element_with_most_spin": {"Ti": 5}, "spin_on_the_added_Ti_where_the_state_has_unpaired_electrons": {"mean": 1.46, "standard_deviation": 0.08, "sites": 5}, "bonds_of_the_added_Ti": {"O": {"mean_number": 6.2, "mean_length_angstrom": 2.16}}, "formation_energy_in_r2scan_ev": {"mean": -5.81, "standard_deviation": 0.92, "sites": 6}}, {"charge": "+1", "sites_by_where_its_carriers_lie": {"on or beside the defect": 5, "some trapped elsewhere in the film": 1}, "sites_where_it_is_the_lowest_of_the_charges_tried_somewhere_in_the_gap": 5, "sites_by_unpaired_electrons": {"1": 6}, "sites_by_element_with_most_spin": {"Ti": 6}, "the_guests_spin_and_bonds_are_of": "the 5 of these sites with no carrier elsewhere", "spin_on_the_added_Ti_where_the_state_has_unpaired_electrons": {"mean": 0.98, "standard_deviation": 0.19, "sites": 5}, "bonds_of_the_added_Ti": {"O": {"mean_number": 6.0, "mean_length_angstrom": 2.18}}, "formation_energy_in_r2scan_ev": {"mean": -2.36, "standard_deviation": 0.91, "sites": 6}}, {"charge": "0", "sites_by_where_its_carriers_lie": {"on or beside the defect": 3, "some trapped elsewhere in the film": 3}, "sites_where_it_is_the_lowest_of_the_charges_tried_somewhere_in_the_gap": 6, "sites_by_unpaired_electrons": {"0": 2, "4": 2, "2": 2}, "sites_by_element_with_most_spin": {"Ti": 4}, "the_guests_spin_and_bonds_are_of": "the 3 of these sites with no carrier elsewhere", "spin_on_the_added_Ti_where_the_state_has_unpaired_electrons": {"mean": 1.43, "standard_deviation": 0.21, "sites": 2}, "bonds_of_the_added_Ti": {"O": {"mean_number": 5.7, "mean_length_angstrom": 2.21}}, "formation_energy_in_r2scan_ev": {"mean": 1.3, "standard_deviation": 0.9, "sites": 6}}], "film": {"cells": 6, "atoms_in_a_cell": {"O": 72, "Zr": 36}, "atoms_of_all_its_cells_by_number_of_bonds_in_r2scan": {"O": {"2": 12, "3": 262, "4": 156, "5": 2}, "Zr": {"5": 6, "6": 79, "7": 109, "8": 21, "9": 1}}, "density_in_r2scan_rvv10_g_per_cm3": 5.51, "static_dielectric_constant_in_r2scan": 21.55, "electronic_dielectric_constant_in_r2scan": 4.72, "gap_in_hse06_ev": 5.21, "gap_in_r2scan_ev": 4.05, "cells_found_to_trap_one_hole_stably_with_nothing_added_in_hse06": "6 of 6", "level_of_that_hole_above_valence_edge_in_hse06_ev": {"mean": 0.97, "standard_deviation": 0.06, "sites": 6}, "cells_found_to_trap_one_electron_stably_with_nothing_added_in_hse06": "6 of 6", "level_of_that_electron_above_valence_edge_in_hse06_ev": {"mean": 4.61, "standard_deviation": 0.12, "sites": 6}}, "run_times": ["a batch of r²SCAN relaxations in our DFT code, 170 runs (108 to 109 atoms): 10 to 748 s each on 16 vCPUs (AMD EPYC).", "a batch of HSE06 relaxations in our DFT code, 56 runs (108 to 109 atoms): 42 to 3,692 s each on 16 vCPUs (AMD EPYC).", "a batch of HSE06 single points in our DFT code, 6 runs (109 atoms): 238 to 634 s each on 16 vCPUs (AMD EPYC)."]}